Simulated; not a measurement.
{"formula": "HfPd4Zn3", "space_group": "Pmma", "property": "electric field gradients and quadrupole couplings", "method": {"name": "r²SCAN", "program": "our DFT code", "known_error": "In our tests on 74 crystals, 83 quadrupole couplings of various elements lay typically 10% from the measured ones, and within 25% four times in five, though small ones can be far off."}, "notes": ["The gradients are for atoms at rest. Vzz is the tensor's principal value of largest size. A coupling is the size of eQVzz/h, for the isotope's tabulated quadrupole moment Q (Stone, IAEA, INDC(NDS)-0833, 2021). A site's number counts its element's sites in the structure's order.", "Spin–orbit coupling is left out, which can move the gradients at and beside Hf. In our tests it moved some heavy elements' by next to nothing, and Bi's in Bi₂Se₃ by over half."], "caution": "Some of these results are doubtful; see the notes after them.", "structure": {"cell": {"a": 9.007, "b": 5.808, "c": 4.582}, "sites": [["Hf", "2a", 0, 0, 0], ["Pd", "4h", 0, 0.2586, 0.5], ["Pd", "4k", 0.25, 0.2604, 0.084], ["Zn", "2b", 0, 0.5, 0], ["Zn", "2e", 0.25, 0, 0.5675], ["Zn", "2f", 0.25, 0.5, 0.5825]], "relaxed_in": "r²SCAN", "starting_structure": "a calculated one from the Alexandria database"}, "values": {"sites": {"Hf": {"Vzz_1e21_V_per_m2": -8.02, "asymmetry": 0.73, "isotope": "177Hf", "quadrupole_coupling_size_MHz": 654, "highest_NQR_line_MHz": 132}, "Pd1": {"Vzz_1e21_V_per_m2": 7.18, "asymmetry": 0.35, "isotope": "105Pd", "quadrupole_coupling_size_MHz": 115, "highest_NQR_line_MHz": 33.6}, "Pd2": {"Vzz_1e21_V_per_m2": 4.24, "asymmetry": 0.55, "isotope": "105Pd", "quadrupole_coupling_size_MHz": 67.6, "highest_NQR_line_MHz": 19.3}, "Zn1": {"Vzz_1e21_V_per_m2": -2.87, "asymmetry": 0.29, "Vzz_axis": "at 44° to its shortest bond (to Pd)", "isotope": "67Zn", "quadrupole_coupling_size_MHz": 8.47, "highest_NQR_line_MHz": 2.5}, "Zn2": {"Vzz_1e21_V_per_m2": 2.23, "asymmetry": 0.19, "Vzz_axis": "along b (towards a neighbouring Zn)", "isotope": "67Zn", "quadrupole_coupling_size_MHz": 6.58, "highest_NQR_line_MHz": 1.96}, "Zn3": {"Vzz_1e21_V_per_m2": 1.38, "asymmetry": 0.67, "Vzz_axis": "along b (towards a neighbouring Zn)", "isotope": "67Zn", "quadrupole_coupling_size_MHz": 4.06, "highest_NQR_line_MHz": 1.13}}}, "ground_state": {"method": "r²SCAN", "program": "our DFT code", "energy_above_hull_meV_per_atom": 20, "magnetic_order": "none"}, "notes_on_the_results": {"notes": ["The gradient at Pd1 and Pd2 is what is left of large parts that cancel. In our repeats of gradients over 0.3 × 10²¹ V/m² that passed our other checks, our DFT code's and VASP's sizes differed by over a quarter at 3 of 36 sites of Pd and 12 of 55 of Pt.", "At Hf, Pd1 and Pd2, a coarser mesh of k-points may change the gradient by up to a quarter, or by 0.04 × 10²¹ V/m² where it is small."]}, "run_times": {"this_property": ["Our DFT code, r²SCAN single point with electric field gradients, 2 runs (16 atoms): 31 s (378 k-points) and 61 s (800 k-points) on 16 vCPUs (Intel Xeon)."]}}